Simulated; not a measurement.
{"formula": "MgMnIn4S8", "space_group": "R3m", "property": "band gap and magnetic moments under pressure", "method": {"name": "r²SCAN, from cells of slightly less and more volume with the shape and atoms relaxed, at 0 K", "program": "dft", "known_error": "In our tests of r²SCAN on nine mostly stiff crystals without moments, the gap's dE/d ln V was on average 1.0 eV from the measured one and its dE/dP 7 meV per GPa, though a soft crystal's error per GPa can be many times that, and those tests say nothing of a magnet's slopes."}, "notes": ["The remaining notes are on the crystal's structure and ground state.", "r²SCAN can choose the wrong magnetic order, or give one to a crystal that really has none."], "caution": "The crystal's structure or ground state is in some doubt; see the notes after the results.", "structure": {"cell": {"a": 7.652, "c": 18.526}, "sites": [["Mg", "3a", 0, 0, 0], ["Mn", "3a", 0, 0, 0.3753], ["In", "3a", 0, 0, 0.7607], ["In", "9b", 0.1625, 0.8375, 0.2144], ["S", "3a", 0, 0, 0.1342], ["S", "3a", 0, 0, 0.6238], ["S", "9b", 0.1525, 0.8475, 0.4642], ["S", "9b", 0.1768, 0.8232, 0.9613]], "relaxed_in": "r²SCAN", "starting_structure": "a calculated one from the Alexandria database"}, "values": {"gap_slope_with_pressure_meV_per_GPa": 38.2, "gap_slope_with_log_volume_eV": -2.78, "least_direct_gap_slope_with_log_volume_eV": -2.78, "log_moment_slope_with_log_volume": 0.06, "hydrostatic_bulk_modulus_GPa": 73.0}, "ground_state": {"method": "r²SCAN", "program": "dft", "energy_above_hull_meV_per_atom": 18, "band_gap_eV": 0.31, "magnetic_order": "antiferromagnetic"}, "notes_on_the_results": {"notes": ["With 1% less and more volume (steps of 0.01 in ln V), and the shape and atoms relaxed, in the same magnetic order, the pressure changes by +0.75 and −0.71 GPa, which is a bulk modulus of 73.0 GPa. Each 1% of volume changes a by 0.31% and c by 0.38%.", "The r²SCAN gap changes by +28 meV when squeezed and by −28 meV when stretched, so dE/d ln V is −2.78 eV and dE/dP is 38.2 meV per GPa.", "The gap stays direct, so the least direct gap has nearly the same slope.", "The integral of the spin density's size, which is 0.35 μB per atom, changes by −0.06% when squeezed and by +0.05% when stretched, so d ln m/d ln V is 0.06.", "The remaining notes are on the crystal's structure and ground state.", "Without a U, the gap in r²SCAN of a compound with moments on an open d shell can be several times too narrow."]}, "run_times": {"this_property": ["r²SCAN relaxation in a fixed cell, 7 runs (28 atoms, 72 k-points, spin-polarised): from 43 s (1 step) to 1.7 min (4 steps) on 16 vCPUs (AMD EPYC), summing to 8.0 min.", "r²SCAN single point with band energies, 3 runs (28 atoms, 72 k-points, bands at 38 k-points, spin-polarised): 57 to 61 s each on 16 vCPUs (AMD EPYC), summing to 3.0 min.", "Together these used 2.9 vCPU-hours."]}}